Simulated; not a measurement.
{"formula": "SrPdGe", "space_group": "P2_13", "property": "band gap", "method": {"name": "HSE06, without phonons or spin–orbit coupling", "program": "dft", "known_error": "In our tests HSE06 closed several narrow gaps, of up to 0.3 eV, and an optical one of 0.75 eV. A zero can also be false where the real crystal has a lower symmetry."}, "structure": {"cell": {"a": 6.635}, "sites": [["Sr", "4a", 0.1199, 0.1199, 0.1199], ["Pd", "4a", 0.8369, 0.8369, 0.8369], ["Ge", "4a", 0.4186, 0.4186, 0.4186]], "relaxed_in": "r²SCAN", "starting_structure": "a calculated one, made by putting other elements into a structure from the Materials Project or the Crystallography Open Database and relaxing it with the learned potential PET-OMat"}, "values": {"band_gap_eV": 0.0}, "ground_state": {"method": "r²SCAN", "program": "dft", "energy_above_hull_meV_per_atom": 0, "band_gap_eV": 0.0, "magnetic_order": "none"}, "run_times": {"this_property": ["HSE06 single point with band energies (12 atoms, 54 k-points, bands at 1 k-point): 26 s on 16 vCPUs (AMD EPYC)."]}}